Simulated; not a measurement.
{"formula": "La5Zn2O2", "space_group": "Ima2", "property": "electric field gradients and quadrupole couplings", "method": {"name": "r²SCAN+rVV10", "program": "dft", "known_error": "In our tests on 74 crystals, 83 quadrupole couplings of various elements lay typically 10% from the measured ones, and within 25% four times in five, though small ones can be far off."}, "notes": ["The gradients are for atoms at rest. Vzz is the tensor's principal value of largest size. A coupling is the size of eQVzz/h, for the isotope's tabulated quadrupole moment Q (Stone, IAEA, INDC(NDS)-0833, 2021). A site's number counts its element's sites in the structure's order."], "caution": "Some of these results are doubtful; see the notes after them.", "values": {"sites": {"La1": {"Vzz_1e21_V_per_m2": -20.9, "asymmetry": 0.44, "Vzz_axis": "towards a neighbouring O", "isotope": "139La", "quadrupole_coupling_size_MHz": 104, "highest_NQR_line_MHz": 21.8}, "La2": {"Vzz_1e21_V_per_m2": -13.4, "asymmetry": 0.53, "Vzz_axis": "towards a neighbouring O", "isotope": "139La", "quadrupole_coupling_size_MHz": 66.6, "highest_NQR_line_MHz": 13.8}, "La3": {"Vzz_1e21_V_per_m2": -15.8, "asymmetry": 0.1, "Vzz_axis": "towards a neighbouring O", "isotope": "139La", "quadrupole_coupling_size_MHz": 78.9, "highest_NQR_line_MHz": 16.9}, "Zn": {"Vzz_1e21_V_per_m2": 3.02, "asymmetry": 0.49, "isotope": "67Zn", "quadrupole_coupling_size_MHz": 8.9, "highest_NQR_line_MHz": 2.56}, "O1": {"Vzz_1e21_V_per_m2": 1.51, "asymmetry": 0.41, "isotope": "17O", "quadrupole_coupling_size_MHz": 0.936, "highest_NQR_line_MHz": 0.272}, "O2": {"Vzz_1e21_V_per_m2": -0.39, "asymmetry": 0.53, "isotope": "17O", "quadrupole_coupling_size_MHz": 0.239, "highest_NQR_line_MHz": 0.068}}}, "structure": {"cell": {"a": 18.608, "b": 6.943, "c": 7.24}, "sites": [["La", "4b", 0.25, 0.213, 0], ["La", "8c", 0.0237, 0.2429, 0.0237], ["La", "8c", 0.1379, 0.6092, 0.8039], ["Zn", "8c", 0.1279, 0.0337, 0.7543], ["O", "4a", 0, 0, 0.2807], ["O", "4b", 0.25, 0.0238, 0.2767]], "relaxed_in": "r²SCAN+rVV10", "starting_structure": "a calculated one from the Alexandria database"}, "ground_state": {"method": "r²SCAN+rVV10", "program": "dft", "energy_above_hull_meV_per_atom": 74, "magnetic_order": "none"}, "notes_on_the_results": {"notes": ["At Zn, O1 and O2, a coarser mesh of k-points may change the gradient by up to a quarter, or by 0.04 × 10²¹ V/m² where it is small.", "The remaining notes are on the crystal's structure and ground state.", "Started from a learned potential's guess instead, DFT relaxes the crystal into another form, with space group Ima2 and 26.18 Å³ per atom, which is 10 meV per atom lower, and which the energy above the hull doesn't count."]}, "run_times": {"this_property": ["r²SCAN+rVV10 single point with electric field gradients, 2 runs (18 atoms): 53 s (200 k-points) and 76 s (400 k-points) on 16 vCPUs (AMD EPYC)."]}}